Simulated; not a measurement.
{"formula": "NaNdSe2", "space_group": "R-3m", "property": "Seebeck coefficient against doping and temperature", "of": {"carriers": "holes"}, "method": {"name": "Boltzmann equation at a constant relaxation time, on r²SCAN's bands with spin–orbit coupling and without rVV10", "program": "VASP 6.6.1 and BoltzTraP2 26.3.1", "known_error": "In our only tests with gaps over 1 eV in r²SCAN, on three oxides and TiCoSb, whose gaps reach 2.2 eV, it fell short of all 14 measured coefficients, typically by a third."}, "notes": ["The bands are VASP's, with its own PAW files, since our DFT code can't give spin–orbit coupling with the PAW files that we made to hold 4f in the core. So their gap without the coupling can differ from the ground state's.", "BoltzTraP2 interpolated the bands from 290 k-points that symmetry leaves distinct, and misses further points near the edges by about 1 meV.", "Each mass is that of one parabolic band with as many holes and the same conductivity or Seebeck coefficient.", "The values without an axis are for grains of all orientations side by side.", "While one sign of carrier conducts, the coefficient depends on how the relaxation time changes with energy, and not on its length. The second set of values has scattering in proportion to the density of states, which in doped crystals missed measurements by more, nearly always falling short, and sometimes had the wrong sign.", "The highest power factor is sought among the dopings of 10¹⁷ to 10²¹ per cm³ that give the coefficient the carriers' own sign, and leave the Fermi level within 0.5 eV of the gap.", "Doping only moves the Fermi level in the static crystal's bands, which is crude at 10²¹ per cm³. Phonon drag and polarons are left out, and whether the crystal can be so doped or so heated isn't calculated.", "The remaining notes are on the crystal's structure and ground state.", "Nd is calculated as trivalent, with its 4f electrons held in the core, so their moment and levels are left out. Its PAW file is pslibrary's, regenerated with an added f projector that was set by agreement with VASP.", "The gap in r²SCAN+rVV10 is usually too narrow, but the 4f levels that are left out, above all Pr's and Tb's, can really lie inside a wide gap, and make the real one narrower still."], "caution": "Some of these results are doubtful; see the notes after them.", "structure": {"cell": {"a": 4.248, "c": 20.638}, "sites": [["Na", "3a", 0, 0, 0], ["Nd", "3b", 0, 0, 0.5], ["Se", "6c", 0, 0, 0.2468]], "relaxed_in": "r²SCAN+rVV10", "starting_structure": "a calculated one from the Materials Project"}, "values": {"net_doping_per_cm3": [1e+18, 1e+19, 1e+20, 1e+21], "seebeck_coefficient_microvolt_per_K": {"300 K": [571, 374, 187, 52], "600 K": [659, 461, 267, 97], "900 K": [711, 513, 317, 138]}, "seebeck_coefficient_with_scattering_by_density_of_states_microvolt_per_K": {"300 K": [497, 305, 141, 30], "600 K": [604, 406, 216, 57], "900 K": [655, 457, 262, 83]}, "seebeck_coefficient_by_axis_microvolt_per_K": {"a": {"300 K": [570, 374, 191, 58], "600 K": [669, 471, 277, 106], "900 K": [723, 525, 329, 149]}, "c": {"300 K": [573, 375, 180, 39], "600 K": [644, 445, 249, 77], "900 K": [687, 489, 292, 110]}}, "conductivity_over_relaxation_time_1e18_per_ohm_m_s": {"300 K": [0.025, 0.25, 2.5, 22], "600 K": [0.023, 0.23, 2.3, 21], "900 K": [0.022, 0.22, 2.1, 19]}, "conductivity_over_relaxation_time_by_axis_1e18_per_ohm_m_s": {"a": {"300 K": [0.023, 0.23, 2.2, 23], "600 K": [0.022, 0.22, 2.2, 22], "900 K": [0.021, 0.21, 2.1, 20]}, "c": {"300 K": [0.029, 0.3, 3.0, 21], "600 K": [0.026, 0.26, 2.5, 19], "900 K": [0.022, 0.22, 2.1, 17]}}, "undoped_seebeck_coefficient_microvolt_per_K": {"900 K": -503}, "undoped_seebeck_coefficient_with_scattering_by_density_of_states_microvolt_per_K": {"900 K": -729}, "undoped_seebeck_coefficient_by_axis_microvolt_per_K": {"a": {"900 K": -571}, "c": {"900 K": -328}}, "undoped_conductivity_over_relaxation_time_1e18_per_ohm_m_s": {"900 K": 5.4e-05}, "undoped_conductivity_over_relaxation_time_by_axis_1e18_per_ohm_m_s": {"a": {"900 K": 5.8e-05}, "c": {"900 K": 4.5e-05}}, "undoped_carriers_of_each_sign_per_cm3": {"900 K": 750000000000000.0}, "fermi_level_below_the_valence_band_top_eV": {"300 K": [-0.1, -0.04, 0.03, 0.19], "600 K": [-0.26, -0.14, -0.01, 0.18], "900 K": [-0.45, -0.27, -0.08, 0.15]}, "conductivity_mass_in_electron_masses": {"300 K": [1.1, 1.1, 1.1, 1.3], "600 K": [1.2, 1.2, 1.2, 1.4], "900 K": [1.3, 1.3, 1.3, 1.5]}, "seebeck_mass_in_electron_masses": {"300 K": [1.8, 1.8, 1.8, 1.8], "600 K": [1.8, 1.8, 1.8, 1.7], "900 K": [1.8, 1.8, 1.8, 1.8]}, "highest_power_factor_over_relaxation_time_1e10_W_per_m_K2_s": {"300 K": 9.1, "600 K": 22, "900 K": 36}, "doping_at_that_power_factor_per_cm3": {"300 K": 2e+20, "600 K": 4e+20, "900 K": 8e+20}, "seebeck_coefficient_at_that_power_factor_microvolt_per_K": {"300 K": 137, "600 K": 150, "900 K": 156}, "gap_of_these_bands_eV": 1.97}, "ground_state": {"method": "r²SCAN+rVV10", "program": "our DFT code", "energy_above_hull_meV_per_atom": 0, "magnetic_order_without_4f_moments": "none"}, "notes_on_the_results": {"notes": ["The bands have a gap of 1.97 eV, against a gap of 2.12 eV without spin–orbit coupling. The 4f electrons of Nd are held in the core. That leaves out their moments, which would scatter the carriers, and their levels, which may lie in the gap and trap them.", "Within 0.3 eV of their top, the valence bands have maxima at Γ (one valley) and at Γ (one valley, 0.01 eV lower).", "The undoped values hang on the gap, and the coefficient above all on the assumption that electrons and holes have the same relaxation time. At 900 K they hold only for a perfect crystal, since a real one's defects can outnumber so few carriers. At 900 K the coefficient can be tens of μV/K off, since the sums count no state over 18 kT from the Fermi level. At 300 and 600 K the gap is too wide for the sums to give them."]}, "run_times": {"this_property": ["VASP, r²SCAN single point, 2 runs (4 atoms): 29 s (49 k-points, light settings) and 78 s (196 k-points) on 4 vCPUs (AMD EPYC).", "VASP, r²SCAN single point with band energies (4 atoms, 108 k-points, bands at 77 k-points): 2.6 min on 4 vCPUs (AMD EPYC).", "VASP, r²SCAN+SOC single point with band energies, 3 runs (4 atoms, 108 k-points): from 4.1 min (bands at 48 k-points) to 6.3 min (bands at 156 k-points) on 16 vCPUs (AMD EPYC), summing to 16 min.", "BoltzTraP2, band interpolation and Boltzmann transport (4 atoms, 5 bands, 290 irreducible k-points): 5 s on 4 vCPUs (Intel Xeon).", "BoltzTraP2, band interpolation and search for valleys (4 atoms, 5 bands, 290 irreducible k-points): 3 s on 4 vCPUs (Intel Xeon).", "Together these used 4.5 vCPU-hours."]}}